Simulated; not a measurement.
{"formula": "Ra2CuAmO6", "space_group": "I4/mmm", "property": "magnetic ground state among collinear orders", "method": {"name": "r²SCAN+U (U = 3 eV on Cu)", "program": "dft", "known_error": "It can choose the wrong order, or give one to a crystal that really has none, and on three antiferromagnets of divalent Cu in our tests, r²SCAN with a U made the strongest coupling 1.3 to 1.9 times the measured one."}, "notes": ["The moments are spins alone, and a site's is that within a sphere whose radius is about 0.4 of its atom's shortest bond.", "A label such as O1 counts that element's sites, in the structure's order.", "The values with spin–orbit coupling rest on a further run, with no atom moved and the spins started along c. All the others leave it out.", "Nearly all the compounds of Am and Ra from which the hull is built are copies of like elements' compounds, so a missing competing phase is likelier than usual.", "A partly filled 5f shell has several states in r²SCAN, and a calculation can end in one that is up to 0.1 eV per atom above the lowest, with another gap and another ranking of the magnetic orders. In our tests against measurement, r²SCAN bound trivalent americium too weakly, by about 0.8 eV for each Am atom, and tetravalent by 0.4. So it can make americium divalent where it really isn't.", "The moments on americium are the spins alone, without the orbital moment. In trivalent americium, the usual kind, the orbital moment cancels the spin, so americium may really have no moment.", "r²SCAN puts the filled 5f levels of americium too high and the empty ones too low, so the real gap may be much wider than r²SCAN's, as it was by 1.5 to 2 eV in our tests of three dioxides."], "caution": "Some of these results are doubtful; see the notes after them.", "structure": {"cell": {"a": 5.811, "c": 9.029}, "sites": [["Ra", "4d", 0, 0.5, 0.25], ["Cu", "2a", 0, 0, 0], ["Am", "2b", 0, 0, 0.5], ["O", "4e", 0, 0, 0.2818], ["O", "8h", 0.2406, 0.2406, 0]], "relaxed_in": "r²SCAN+U (U = 3 eV on Cu)", "starting_structure": "a guess, made by putting other elements into another crystal's structure, with its cell estimated from like compounds, by learned potentials and a fit to DFT's volumes"}, "values": {"magnetic_order": "antiferromagnetic", "kind_of_order_is_decided_in_this_method": true, "net_moment_μB_per_formula_unit": 0.0, "site_moments_μB": {"Cu": [0.62, -0.62], "Am": [3.28, -3.28], "O1": [0.15, -0.15], "O2": [0.09, -0.09, 0.02, -0.02]}, "with_spin_orbit": {"sizes_of_spin_moments_μB": {"Cu": 0.62, "Am": 3.07}}, "without_it_on_the_same_k_points": {"sizes_of_spin_moments_μB": {"Cu": 0.62, "Am": 3.28}}, "list_of_orders_from_another_structure_or_filling": [{"order": "the ground state's order (spins opposed in none of the Am–Cu pairs at 4.09 Å, none at 4.13 Å and all at 4.51 Å)", "energy_meV_per_magnetic_atom": -6.3}, {"order": "parallel spins", "energy_meV_per_magnetic_atom": 0}, {"order": "spins opposed in none of the Am–Cu pairs at 4.09 Å, all at 4.13 Å and all at 4.51 Å", "energy_meV_per_magnetic_atom": 41}, {"order": "spins opposed in none of the Am–Cu pairs at 4.09 Å, all at 4.13 Å and none at 4.51 Å", "energy_meV_per_magnetic_atom": 46}, {"order": "Am opposed to Cu (spins opposed in all of the Am–Cu pairs at 4.09 Å, all at 4.13 Å and all at 4.51 Å)", "energy_meV_per_magnetic_atom": 142}]}, "ground_state": {"method": "r²SCAN+U", "program": "dft", "energy_above_hull_meV_per_atom": 0}, "notes_on_the_results": {"notes": ["By their coarse meshes of k-points, the list's energies can be several meV off.", "The runs in the list of orders had another structure, spin state or filling of the orbitals than the ground state, so their energies don't measure the coupling of its spins.", "Spins are parallel out to 4.11 Å, and opposed in all of the Am–Cu pairs at 4.51 Å and in none of the Am–Am pairs at 5.81 Å. The spins form alternating (001) layers, 4.5 Å apart. The pairs that O bridges at over 140° are Am–O–Cu at 4.11 Å (180°), all parallel; and Am–O–Cu at 4.51 Å (180°), all opposed.", "This is the lowest state found from 19 collinear starts. The list's distances and energies, per Cu or Am atom, are from rougher runs with fewer k-points, on one structure close to the final one. With the two compared states relaxed and with the full k-points, this state lies 6.3 meV per Cu or Am atom below parallel spins. The list leaves out further states, from +92 up.", "Parallel spins gain 45 meV per Cu or Am atom on leaving the crystal's symmetry, under which the electrons share a degenerate level's orbitals equally. That comes from filling some of those orbitals rather than others, together with the distortion, and mostly from the filling if the atoms hardly move. The comparison of the orders allows for it.", "A distortion to a lower symmetry strains the crystal by up to 0.4% and shifts atoms by up to 0.04 Å, which is averaged out in the structure that is given. Before that averaging, Am has 6 O (2 at 1.97, 2 at 2.09 and 2 at 2.18 Å); Cu has 6 O (2 at 1.95, 2 at 2.01 and 2 at 2.54 Å).", "The electrons with a U may settle in several states, and this is the lowest that a search found in this cell."]}}